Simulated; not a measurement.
{"formula": "YSb", "space_group": "Pm-3m", "property": "Mössbauer parameters", "of": {"nucleus": "121Sb"}, "method": {"name": "r²SCAN+rVV10", "program": "dft", "known_error": "In our tests its isomer shifts missed 16 measured ones by 0.5 mm/s on average, and its quadrupole couplings missed 83 measured ones of various elements, three of them Sb's, by 10% in the median."}, "notes": ["The parameters are for atoms at rest. Velocities are for the γ ray of 37.13 keV.", "The isomer shift is against InSb, from the density at the nucleus by a straight line that is fitted to the measured shifts of 16 sites. In our tests that line put InSb itself at +0.47 mm/s, and not at zero. How well it ranks similar crystals hasn't been tested.", "The values leave out spin–orbit coupling."], "structure": {"cell": {"a": 3.785}, "sites": [["Y", "1a", 0, 0, 0], ["Sb", "1b", 0.5, 0.5, 0.5]], "relaxed_in": "r²SCAN+rVV10", "starting_structure": "a calculated one from the Open Quantum Materials Database"}, "values": {"sites": {"Sb": {"isomer_shift_mm_per_s": 0.45, "quadrupole_coupling_mm_per_s": 0}}}, "ground_state": {"method": "r²SCAN+rVV10", "program": "dft", "energy_above_hull_meV_per_atom": 438, "magnetic_order": "none"}, "notes_on_the_results": {"notes": ["By Löwdin's projections, Sb's valence shell holds 1.59 s and 3.85 p electrons. These counts move charge from anions to cations, so they compare only between sites with like neighbours, and to about 0.03 electron. In a few test crystals an s electron was worth about −19 mm/s of shift, and a p electron +1.", "The remaining notes are on the crystal's structure and ground state.", "The crystal lies 438 meV per atom above another structure of this formula, a measured one (COD 1539216) in space group Fm-3m."]}, "run_times": {"this_property": ["r²SCAN+rVV10 single point with electric field gradients, 2 runs (2 atoms): 6 s (6,750 k-points) and 11 s (19,652 k-points) on 4 vCPUs (AMD EPYC).", "r²SCAN+rVV10 single point (2 atoms, 4,000 k-points): 6 s on 4 vCPUs (AMD EPYC).", "Together these used 92 vCPU-seconds."]}}